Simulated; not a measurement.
{"formula": "KCa2ReN4", "space_group": "Pmn2_1", "property": "relaxed structure and formation energy", "method": {"name": "r²SCAN", "program": "dft", "known_error": "On compounds other than oxides and halides in our tests, it missed measured formation enthalpies by 0.06 eV per atom and volumes by 1.6% on average. Its competing phases and elements may have used any of our builds. Put on one zero, their energies agreed within 0.13 meV per atom in nine of ten, but about one magnetic run in fifty ended in another state."}, "notes": ["The values with spin–orbit coupling rest on a further run, with no atom moved. All the others leave it out.", "The hull is built from a list of measured and predicted phases of these elements, in the same method. Most of those were relaxed by a learned potential and then loosely by DFT, which in a few left the potential's cell as it was.", "In our tests the cohesive energies of 22 transition metals missed by 0.4 eV per atom on average, and a compound carries its elements' errors in proportion.", "A label such as N1 counts that element's sites, in the structure's order.", "The formation energy is relative to bcc K, fcc Ca, hcp Re and N₂ molecules.", "Our list of phases has no other structure of this formula, so none was compared.", "The gap in r²SCAN is typically 20 to 30% too narrow, by our tests."], "values": {"formation_energy_eV_per_atom": -0.919, "energy_above_hull_meV_per_atom": 0, "cohesive_energy_eV_per_atom": 4.88, "band_gap_eV": 3.22, "gap_is_direct": false, "least_direct_gap_eV": 3.37, "density_g_per_cm3": 4.28, "volume_Å3_per_atom": 17.54, "magnetic_order": "none", "formation_energy_with_spin_orbit_eV_per_atom": -0.91, "band_gap_with_spin_orbit_eV": 3.21, "least_direct_gap_with_spin_orbit_eV": 3.35, "dimensions_of_bonding": 3, "is_polar": true, "nearest_neighbours_Å": {"Re–N": 1.81, "Ca–N": 2.33, "K–N": 2.77}, "neighbours": {"K": "6 N (5 at 2.77 to 2.98 and 1 at 3.36 Å) [2 more N at 3.96 Å]", "Ca": "4 N (1 at 2.33, 1 at 2.36 and 2 at 2.37 Å) [CaN₄, with angles of 100 to 134°]", "Re": "4 N (1 at 1.81 and 3 at 1.82 Å) [ReN₄ tetrahedron, angles 107 to 113°]", "N1": "1 Re at 1.82 Å, 2 Ca at 2.37 Å and 2 K at 2.84 and 2.98 Å", "N2": "1 Re at 1.81 Å, 2 Ca at 2.33 Å and 2 K at 2.79 and 3.36 Å", "N3": "1 Re at 1.82 Å, 2 Ca at 2.36 and 2.37 Å and 1 K at 2.77 Å"}, "shortest_distances_of_other_pairs_Å": {"K–Ca": 3.5, "Ca–Re": 3.5, "K–Re": 3.57, "Ca–Ca": 3.69}, "lowest_mixture_of_other_formulas": [{"formula": "Ca4ReN5", "space_group": "I4", "share_of_atoms": 0.625, "formation_energy_eV_per_atom": -1.036, "structure_is_from": "Alexandria"}, {"formula": "K2ReN3", "space_group": "Cmce", "share_of_atoms": 0.375, "formation_energy_eV_per_atom": -0.489, "structure_is_by_analogy": true}], "energy_above_that_mixture_meV_per_atom": -88}, "structure": {"cell": {"a": 8.341, "b": 5.901, "c": 5.7}, "sites": [["K", "2a", 0, 0.2081, 0], ["Ca", "4b", 0.2475, 0.3015, 0.486], ["Re", "2a", 0, 0.803, 0.4642], ["N", "2a", 0, 0.1074, 0.5123], ["N", "2a", 0, 0.7581, 0.1501], ["N", "4b", 0.1825, 0.6783, 0.5838]], "relaxed_in": "r²SCAN", "before_relaxation": {"source": "a calculated one from the Alexandria database", "space_group": "Pmn2_1", "cell": {"a": 8.212, "b": 6.073, "c": 5.836}, "sites": [["K", "2a", 0, 0.186, 0], ["Ca", "4b", 0.2464, 0.3096, 0.4843], ["Re", "2a", 0, 0.8016, 0.4681], ["N", "2a", 0, 0.1017, 0.5158], ["N", "2a", 0, 0.7548, 0.1577], ["N", "4b", 0.185, 0.6759, 0.5894]]}}, "notes_on_the_results": {"notes": ["DFT reaches this structure both by itself and after a learned potential has taken the relaxation's first steps. No distortion of lower symmetry was looked for, except any that an order of spins or orbitals brings, so the crystal may be unstable against one.", "Through its 4 N, Ca shares corners with 4 Ca (Ca–N–Ca 103 to 129°) and 4 Re. Through its 4 N, Re shares corners with 8 Ca. That count leaves out K.", "No moments survive from a start with parallel spins.", "The band gap is indirect, from Γ to a point near k = (0, 0.47, 0.4). The least direct gap lies at a point near k = (0, 0.47, 0.34). Here k is in the reciprocal axes of the conventional cell."]}, "run_times": {"relaxation_and_ground_state": ["The learned potential PET-MAD, first guess at the structure, which DFT may not use (16 atoms): 12 s on 4 vCPUs (AMD EPYC).", "r²SCAN single point, 4 runs (16 atoms): from 9 s (24 k-points) to 28 s (150 k-points) on 4 vCPUs (AMD EPYC), summing to 75 s.", "r²SCAN relaxation, 2 runs (16 atoms): 20 s (24 k-points, 6 steps) and 29 s (36 k-points, 7 steps) on 4 vCPUs (AMD EPYC).", "r²SCAN single point with band energies, 2 runs (16 atoms, 36 k-points): 9 s (bands at 46 k-points) and 11 s (bands at 72 k-points) on 16 vCPUs (AMD EPYC).", "r²SCAN single point with band energies (16 atoms, 36 k-points, bands at 17 k-points): 15 s on 4 vCPUs (AMD EPYC).", "r²SCAN+SOC single point with band energies (16 atoms, 24 k-points, bands at 17 k-points): 16 s on 16 vCPUs (AMD EPYC).", "Together these used 20 vCPU-minutes."]}}